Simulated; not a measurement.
{"formula": "Sr2LaGaO5", "space_group": "Fmmm", "property": "Seebeck coefficient against doping and temperature", "of": {"carriers": "holes"}, "method": {"name": "Boltzmann equation at a constant relaxation time, on r²SCAN's bands with spin–orbit coupling", "program": "The DFT code and BoltzTraP2 26.3.1", "known_error": "In our only tests with gaps over 1 eV in r²SCAN, on three oxides and TiCoSb, whose gaps reach 2.2 eV, it fell short of all 14 measured coefficients, typically by a third."}, "notes": ["BoltzTraP2 interpolated the bands from 322 k-points that symmetry leaves distinct, and misses further points near the edges by about 1 meV.", "Each mass is that of one parabolic band with as many holes and the same conductivity or Seebeck coefficient.", "While one sign of carrier conducts, the coefficient depends on how the relaxation time changes with energy, and not on its length. The second set of values has scattering in proportion to the density of states, which in doped crystals missed measurements by more, nearly always falling short, and sometimes had the wrong sign.", "Doping only moves the Fermi level in the static crystal's bands, which is crude at 10²¹ per cm³. Phonon drag and polarons are left out, and whether the crystal can be so doped or so heated isn't calculated.", "The remaining notes are on the crystal's structure and ground state.", "The gap in r²SCAN is typically 20 to 30% too narrow, by our tests."], "caution": "Some of these results are doubtful; see the notes after them.", "values": {"net_doping_per_cm3": [1e+18, 1e+19, 1e+20, 1e+21], "seebeck_coefficient_microvolt_per_K": {"300 K": [600, 403, 216, 77], "600 K": [708, 510, 315, 144], "900 K": [768, 570, 373, 188]}, "seebeck_coefficient_with_scattering_by_density_of_states_microvolt_per_K": {"300 K": [531, 335, 153, 27], "600 K": [631, 433, 239, 70], "900 K": [691, 493, 297, 115]}, "seebeck_coefficient_by_axis_microvolt_per_K": {"a": {"300 K": [603, 406, 218, 74], "600 K": [701, 503, 308, 130], "900 K": [753, 555, 357, 169]}, "b": {"300 K": [597, 400, 213, 110], "600 K": [765, 567, 376, 227], "900 K": [841, 642, 446, 257]}, "c": {"300 K": [558, 360, 167, 57], "600 K": [681, 484, 294, 181], "900 K": [801, 604, 410, 252]}}, "conductivity_over_relaxation_time_1e18_per_ohm_m_s": {"300 K": [0.026, 0.26, 2.5, 22], "600 K": [0.022, 0.21, 2.1, 18], "900 K": [0.017, 0.17, 1.7, 15]}, "conductivity_over_relaxation_time_by_axis_1e18_per_ohm_m_s": {"a": {"300 K": [0.067, 0.66, 6.5, 58], "600 K": [0.056, 0.56, 5.5, 46], "900 K": [0.043, 0.42, 4.2, 36]}, "b": {"300 K": [0.0072, 0.072, 0.69, 5.8], "600 K": [0.0071, 0.071, 0.71, 7.6], "900 K": [0.0079, 0.08, 0.8, 8.4]}, "c": {"300 K": [0.0031, 0.031, 0.27, 0.99], "600 K": [0.0018, 0.018, 0.17, 1.2], "900 K": [0.0015, 0.015, 0.15, 1.3]}}, "fermi_level_below_the_valence_band_top_eV": {"300 K": [-0.11, -0.05, 0.02, 0.14], "600 K": [-0.29, -0.17, -0.05, 0.1], "900 K": [-0.5, -0.32, -0.14, 0.06]}, "conductivity_mass_in_electron_masses": {"300 K": [1.1, 1.1, 1.1, 1.3], "600 K": [1.3, 1.3, 1.3, 1.5], "900 K": [1.6, 1.6, 1.6, 1.8]}, "seebeck_mass_in_electron_masses": {"300 K": [2.3, 2.3, 2.4, 2.7], "600 K": [2.6, 2.6, 2.7, 2.9], "900 K": [2.8, 2.8, 2.8, 2.9]}, "highest_power_factor_over_relaxation_time_1e10_W_per_m_K2_s": {"300 K": 14, "600 K": 38, "900 K": 54}, "doping_at_that_power_factor_per_cm3": {"300 K": 4e+20, "600 K": 1e+21, "900 K": 1e+21}, "seebeck_coefficient_at_that_power_factor_microvolt_per_K": {"300 K": 124, "600 K": 144, "900 K": 188}, "gap_of_these_bands_eV": 3.96}, "structure": {"cell": {"a": 9.583, "b": 9.702, "c": 11.353}, "sites": [["Sr", "8f", 0.25, 0.25, 0.25], ["Sr", "8g", 0.1734, 0, 0], ["La", "8h", 0, 0.3208, 0], ["Ga", "8i", 0, 0, 0.2486], ["O", "8e", 0.25, 0.25, 0], ["O", "16m", 0, 0.1474, 0.1463], ["O", "16n", 0.1429, 0, 0.356]], "relaxed_in": "r²SCAN", "starting_structure": "a calculated one from the Materials Project"}, "ground_state": {"method": "r²SCAN", "program": "dft", "energy_above_hull_meV_per_atom": 4, "magnetic_order": "none"}, "notes_on_the_results": {"notes": ["The bands have a gap of 3.96 eV, against a gap of 3.96 eV without spin–orbit coupling. r²SCAN puts empty f bands too low and filled ones too high, so these results would be unreliable if the narrow f bands of La lay near a band edge, which this calculation doesn't tell.", "Within 0.3 eV of their top, the valence bands have maxima at Γ (one valley), at the zone-boundary point k = (0, 1, 0) (one valley, 0.18 eV lower), at the zone-boundary point k = (0, 0, 1) (one valley, 0.20 eV lower) and at Γ (one valley, 0.24 eV lower). Here k is in the reciprocal axes of the conventional cell. Valleys with a barrier of under 15 meV between them count as one.", "The values without an axis are for grains of all orientations side by side. It can conduct under 5% as well along c as it does at best, so the coefficient there is of little use.", "The highest power factor is sought among the dopings of 10¹⁷ to 10²¹ per cm³ that give the coefficient the carriers' own sign, and leave the Fermi level within 0.5 eV of the gap. At 600 and 900 K it is still rising at one of those limits."]}, "run_times": {"this_property": ["r²SCAN+SOC single point with band energies, 3 runs (18 atoms, 32 k-points): from 20 s (bands at 33 k-points) to 78 s (bands at 171 k-points) on 16 vCPUs (AMD EPYC), summing to 2.9 min.", "BoltzTraP2, band interpolation and Boltzmann transport (18 atoms, 16 bands, 322 irreducible k-points): 10 s on 4 vCPUs (AMD EPYC).", "BoltzTraP2, band interpolation and search for valleys (18 atoms, 16 bands, 322 irreducible k-points): 3 s on 4 vCPUs (AMD EPYC).", "Together these used 48 vCPU-minutes."]}}